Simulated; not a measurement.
{"formula": "SrCrIrO6", "space_group": "P312", "property": "piezoelectric response", "method": {"name": "r²SCAN+U (U = 1 eV on Cr), from the Berry phases and stresses of strained cells, the Born charges and the vibrations at Γ, at 0 K, with those charges from Berry phases, and with the electronic permittivity in HSE06, in its magnetic order and averaged over that order's domains", "program": "dft", "known_error": "In our tests of r²SCAN on three crystals like wurtzite, d₃₃ was 2 to 20% from the measured one, and a soft crystal's coefficients, or those whose electrons' and atoms' parts largely cancel, can be much further off; none of those tests was on a magnet or was in r²SCAN+U."}, "notes": ["Perturbation theory here doesn't take r²SCAN with spin, so the electronic permittivity, on which k² and g rest in part, is HSE06's. In our tests HSE06's electronic permittivity was 5% below the measured one in MnO, and 7 to 25% below PBEsol+U's in four oxides.", "The coefficients are the independent ones of one structural domain, in Voigt's notation, with x along a and y in the plane of a and b. e is for a held strain, and d for a free crystal. Both change sign in the inverted crystal.", "The values leave out spin–orbit coupling.", "The remaining notes are on the crystal's structure and ground state.", "The magnetic orders were compared without spin–orbit coupling, which is strong on Ir, and can change which is lowest.", "r²SCAN can choose the wrong magnetic order, or give one to a crystal that really has none."], "caution": "The crystal's structure or ground state is in some doubt; see the notes after the results.", "structure": {"cell": {"a": 5.106, "c": 5.336}, "sites": [["Sr", "1a", 0, 0, 0], ["Cr", "1d", "1/3", "2/3", 0.5], ["Ir", "1f", "2/3", "1/3", 0.5], ["O", "6l", 0.3767, -0.005, 0.6964]], "relaxed_in": "r²SCAN", "starting_structure": "a calculated one from the Alexandria database"}, "values": {"largest_longitudinal_e_C_per_m2": 0.19, "largest_longitudinal_d_pC_per_N": 1.3, "largest_shear_d_pC_per_N": 3.3, "size_of_hydrostatic_d_pC_per_N": 0.0, "largest_longitudinal_g_mV_m_per_N": 9.4, "largest_thickness_coupling_k2_percent": 0.1, "largest_shear_thickness_coupling_k2_percent": 0.6, "largest_clamped_film_e31f_C_per_m2": 0.35, "largest_harvesting_figure_GPa": 0.91, "e_C_per_m2": {"e14": -0.16, "e22": 0.19}, "d_pC_per_N": {"d14": -2.8, "d22": 1.3}, "elastic_constants_GPa": {"C11": 217, "C12": 112, "C13": 62.6, "C33": 110, "C44": 40.0, "C15": -18.5}}, "ground_state": {"method": "r²SCAN", "program": "dft", "energy_above_hull_meV_per_atom": 193, "magnetic_order": "antiferromagnetic"}, "notes_on_the_results": {"notes": ["For one entry of the Born tensor of the site Cr, r²SCAN+U, on its own structure, gives 4.36 e and HSE06 gives 7.05 e. So large a difference is rare in our runs, and either calculation's Born charges may be far off, as may any figure that rests on them.", "In r²SCAN the gap is under 0.3 eV, so the crystal was relaxed again in r²SCAN+U, with a U of 1 eV on Cr. These results are for that crystal, and the structure that is given is the one from which it began. The new cell is 0.4% larger, and its gap on the k-mesh is 0.41 eV.", "The longitudinal e is largest in size along the lattice's [1 −1 0], at +0.19 C/m². Of that, +0.18 comes from the electrons with the atoms held, and +0.01 from the atoms' shifts.", "A plate's most nearly longitudinal thickness vibration has a coupling k² of up to 0.1%, with the plate's normal along the lattice's [1 −1 0]. Along it, the static permittivity with the cell held is 15.3, and the stiffness against stretching is 217 GPa. A shear thickness vibration's k² is up to 0.6%, with the normal along (x, y, z) = (0.94, 0.00, 0.34). Its motion is along (x, y, z) = (0.00, 1.00, 0.00), with an e of 0.22 C/m² in size and a stiffness at zero field of 63.1 GPa. The static permittivity along that normal is 14.5.", "In a film that its substrate holds in the plane, the transverse coefficient e₃₁,f, which is the charge on its faces for a stretch in the plane, is up to 0.35 C/m² in size, with the film's normal along the lattice's [1 −1 0]. With that normal, e₃₁,f is −0.35 C/m² for a stretch along (x, y, z) = (0.45, 0.78, 0.43), against +0.01 for one across that. Of the −0.35, −0.31 comes from the electrons with the atoms held, and −0.04 from the atoms' shifts. The harvesting figure e₃₁,f²/ε is up to 0.91 GPa, with the normal along the lattice's [1 −1 0], where the film's relative permittivity is 15.4.", "In size, the largest longitudinal d is 1.3 pC/N, along the lattice's [1 −1 0]. The largest voltage coefficient g of a plate with electrodes on its faces, which is d over the free crystal's permittivity, both along its normal, is 9.4 mV m/N, along the lattice's [1 −1 0]. The largest shear coefficient of any cut is 3.3 pC/N in size, with the field along (x, y, z) = (−0.93, 0.00, 0.36), and the shear in the plane normal to the field. The crystal isn't polar, so an equal pressure on all sides gives no polarisation.", "A comparison in PBEsol, with a U of 2.8 eV on Cr and 2.5 eV on Ir, on the crystal relaxed again, gave no result. In PBEsol+U the least direct gap is only 0.24 eV, under our limit of 0.3 eV, below which the response to a field may not be converged. That relaxation, and any run in PBEsol with phonons or Berry phases, count in this record's times, but not in its values.", "The remaining notes are on the crystal's structure and ground state.", "In its magnetic order, a distortion strains the crystal by up to 1.3% and shifts atoms by up to 0.05 Å, which is averaged out in the structure that is given.", "The ground state's band edges weren't searched for again with spin–orbit coupling, so its gap with that may be too wide.", "Without a U, the gap in r²SCAN of a compound with moments on an open d shell can be several times too narrow."]}, "run_times": {"this_property": ["r²SCAN+U single point, 7 runs (36 atoms, spin-polarised): from 25 s (24 k-points) to 2.2 min (96 k-points) on 16 vCPUs, summing to 5.6 min.", "r²SCAN+U search for the lowest filling of the orbitals (36 atoms, 9 k-points, spin-polarised, light settings): 5.8 min on 4 vCPUs (Intel Xeon).", "r²SCAN+U relaxation (36 atoms, 40 k-points, spin-polarised, 8 steps): 2.4 min on 16 vCPUs (Intel Xeon).", "r²SCAN+U single point with band energies, 2 runs (36 atoms, 96 k-points, spin-polarised): 68 s (bands at 34 k-points) and 84 s (bands at 90 k-points) on 16 vCPUs (AMD EPYC).", "r²SCAN+U finite-difference Γ-point phonons with their ground state (36 atoms, 96 k-points, spin-polarised): 79 min on 16 vCPUs (AMD EPYC).", "r²SCAN+U single point with Berry-phase polarisation, 64 runs (36 atoms, spin-polarised): from 1.8 min (225 k-points) to 14 min (200 k-points) on 16 vCPUs, summing to 5.3 h.", "HSE06 single point (36 atoms, 15 k-points, spin-polarised): 6.9 min on 16 vCPUs (AMD EPYC).", "HSE06 DFPT permittivity and Born charges with their ground state (36 atoms, 15 k-points, further k-points of its own for the field's response, spin-polarised): 22 min on 32 vCPUs (Intel Xeon).", "PBEsol+U single point, 8 runs (36 atoms, spin-polarised): from 14 s (25 k-points) to 68 s (96 k-points) on 16 vCPUs, summing to 5.2 min.", "PBEsol+U search for the lowest filling of the orbitals (36 atoms, 9 k-points, spin-polarised, light settings): 5.7 min on 4 vCPUs (Intel Xeon).", "PBEsol+U relaxation (36 atoms, 40 k-points, spin-polarised, 9 steps): 1.9 min on 16 vCPUs (Intel Xeon).", "PBEsol+U single point with band energies, 2 runs (36 atoms, 96 k-points, spin-polarised): 58 s (bands at 78 k-points) and 1.9 min (bands at 21 k-points) on 16 vCPUs.", "Together these used 126 vCPU-hours."]}}